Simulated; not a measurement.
{"formula": "Ti6Ir7Al16", "space_group": "Fm-3m", "property": "phonon spectrum", "method": {"name": "harmonic phonons by finite displacements in r²SCAN", "program": "Our DFT code for the forces and phonopy 4.13 for the interpolation, with our own scripts for the force constants and sums", "known_error": "In our tests of r²SCAN, 11 of 136 crystals with a measured structure had an imaginary mode, and in 7 crystals whose lowest mode was at 20i to 73i cm⁻¹, VASP's lay within 9 cm⁻¹ of it."}, "notes": ["The force constants are from frozen waves at 3 distinct wavevectors, on a superlattice that is at least 17 Å across.", "The electrons are smeared by 0.15 eV, which weakens any anomaly that comes from the Fermi surface.", "The zone's boundary is listed only where a wave doubles the cell.", "In a metal an imaginary mode can depend on the functional: in our test on a compound without moments, one of about 70i cm⁻¹ in r²SCAN was a real 75 in PBEsol.", "The k-points can move a metal's low modes far: in our tests a denser mesh raised one by half in one metal, and made a large imaginary one real in another.", "The dispersion's lines are in the reciprocal axes of the conventional cell, and run from Γ up to the wave that doubles the primitive cell. A point with * is interpolated, which is least sure for the lowest branches, and can make a real mode imaginary.", "A negative frequency is an imaginary one.", "The values leave out spin–orbit coupling."], "caution": "Some of these results are doubtful; see the notes after them.", "structure": {"cell": {"a": 12.08}, "sites": [["Ti", "24e", 0.3226, 0, 0], ["Ir", "4a", 0, 0, 0], ["Ir", "24d", 0, 0.25, 0.25], ["Al", "32f", 0.1203, 0.1203, 0.1203], ["Al", "32f", 0.3417, 0.3417, 0.3417]], "relaxed_in": "r²SCAN", "starting_structure": "a calculated one from the Materials Project"}, "values": {"has_imaginary_modes": true, "most_imaginary_frequency_cm-1": -90, "most_imaginary_at": "X", "highest_frequency_cm-1": 428, "optical_frequencies_at_gamma_cm-1": [-71, -71, 67, 67, 67, 90, 90, 90, 103, 103, 103, 116, 116, 133, 133, 133, 148, 148, 148, 154, 154, 154, 160, 164, 164, 164, 172, 173, 173, 173, 212, 212, 216, 216, 216, 228, 228, 228, 232, 232, 232, 250, 250, 250, 255, 261, 261, 261, 267, 268, 268, 268, 277, 277, 304, 304, 304, 306, 306, 306, 323, 323, 323, 332, 332, 332, 340, 388, 390, 390, 392, 392, 392, 404, 404, 404, 408, 408, 409, 409, 409, 413, 413, 413], "frequencies_at_zone_boundary_cm-1": {"X": [-90, -43, 79, 79, 83, 84, 84, 92, 92, 97, 97, 100, 104, 108, 116, 119, 121, 121, 132, 133, 136, 136, 139, 139, 145, 151, 156, 157, 157, 160, 160, 167, 177, 204, 218, 220, 222, 222, 224, 224, 228, 233, 233, 235, 236, 246, 246, 250, 254, 254, 263, 270, 273, 275, 280, 280, 291, 295, 297, 300, 305, 305, 317, 317, 321, 321, 326, 326, 341, 357, 363, 382, 384, 386, 386, 394, 394, 396, 401, 401, 410, 413, 413, 425, 425, 425, 427], "L": [-74, -74, 64, 64, 67, 67, 80, 89, 99, 100, 100, 105, 105, 109, 117, 121, 121, 133, 133, 135, 135, 137, 139, 139, 155, 155, 159, 159, 161, 162, 162, 163, 173, 216, 216, 218, 222, 222, 223, 223, 225, 229, 229, 232, 242, 242, 243, 254, 255, 255, 265, 273, 274, 274, 282, 285, 285, 295, 297, 304, 304, 307, 311, 311, 323, 323, 327, 327, 337, 360, 368, 386, 386, 386, 386, 396, 397, 400, 400, 405, 405, 412, 417, 417, 422, 422, 423]}, "dispersion_cm-1": {"(ζ, 0, 0)": {"ζ = 0": [-71, -71, 0, 0, 0, 67, 67, 67, 90, 90, 90, 103, 103, 103, 116, 116, 133, 133, 133, 148, 148, 148, 154, 154, 154, 160, 164, 164, 164, 172, 173, 173, 173, 212, 212, 216, 216, 216, 228, 228, 228, 232, 232, 232, 250, 250, 250, 255, 261, 261, 261, 267, 268, 268, 268, 277, 277, 304, 304, 304, 306, 306, 306, 323, 323, 323, 332, 332, 332, 340, 388, 390, 390, 392, 392, 392, 404, 404, 404, 408, 408, 409, 409, 409, 413, 413, 413], "ζ = 1/2*": [-82, -61, 48, 48, 71, 77, 78, 78, 90, 90, 99, 101, 101, 104, 110, 123, 128, 128, 135, 137, 142, 142, 148, 148, 149, 155, 160, 163, 163, 164, 164, 169, 177, 206, 218, 221, 221, 223, 223, 225, 225, 231, 231, 234, 236, 250, 250, 253, 258, 258, 266, 268, 268, 274, 274, 276, 289, 297, 303, 303, 304, 307, 312, 312, 323, 323, 329, 329, 334, 351, 376, 384, 389, 389, 391, 397, 398, 398, 398, 402, 410, 412, 412, 420, 420, 420, 420], "ζ = 1": [-90, -43, 79, 79, 83, 84, 84, 92, 92, 97, 97, 100, 104, 108, 116, 119, 121, 121, 132, 133, 136, 136, 139, 139, 145, 151, 156, 157, 157, 160, 160, 167, 177, 204, 218, 220, 222, 222, 224, 224, 228, 233, 233, 235, 236, 246, 246, 250, 254, 254, 263, 270, 273, 275, 280, 280, 291, 295, 297, 300, 305, 305, 317, 317, 321, 321, 326, 326, 341, 357, 363, 382, 384, 386, 386, 394, 394, 396, 401, 401, 410, 413, 413, 425, 425, 425, 427]}, "(ζ, ζ, 0)": {"ζ = 0": [-71, -71, 0, 0, 0, 67, 67, 67, 90, 90, 90, 103, 103, 103, 116, 116, 133, 133, 133, 148, 148, 148, 154, 154, 154, 160, 164, 164, 164, 172, 173, 173, 173, 212, 212, 216, 216, 216, 228, 228, 228, 232, 232, 232, 250, 250, 250, 255, 261, 261, 261, 267, 268, 268, 268, 277, 277, 304, 304, 304, 306, 306, 306, 323, 323, 323, 332, 332, 332, 340, 388, 390, 390, 392, 392, 392, 404, 404, 404, 408, 408, 409, 409, 409, 413, 413, 413], "ζ = 1/2*": [-75, -73, 52, 65, 79, 80, 81, 86, 94, 97, 98, 100, 105, 111, 113, 123, 126, 127, 131, 134, 137, 138, 139, 142, 152, 157, 159, 159, 160, 161, 162, 167, 173, 211, 217, 219, 219, 220, 224, 227, 227, 228, 229, 231, 241, 241, 248, 254, 256, 258, 267, 270, 272, 273, 275, 285, 290, 295, 297, 299, 305, 312, 312, 314, 320, 323, 326, 328, 337, 357, 370, 385, 386, 387, 391, 392, 392, 397, 404, 406, 409, 411, 415, 419, 420, 424, 425], "ζ = 1": [-90, -43, 79, 79, 83, 84, 84, 92, 92, 97, 97, 100, 104, 108, 116, 119, 121, 121, 132, 133, 136, 136, 139, 139, 145, 151, 156, 157, 157, 160, 160, 167, 177, 204, 218, 220, 222, 222, 224, 224, 228, 233, 233, 235, 236, 246, 246, 250, 254, 254, 263, 270, 273, 275, 280, 280, 291, 295, 297, 300, 305, 305, 317, 317, 321, 321, 326, 326, 341, 357, 363, 382, 384, 386, 386, 394, 394, 396, 401, 401, 410, 413, 413, 425, 425, 425, 427]}, "(ζ, ζ, ζ)": {"ζ = 0": [-71, -71, 0, 0, 0, 67, 67, 67, 90, 90, 90, 103, 103, 103, 116, 116, 133, 133, 133, 148, 148, 148, 154, 154, 154, 160, 164, 164, 164, 172, 173, 173, 173, 212, 212, 216, 216, 216, 228, 228, 228, 232, 232, 232, 250, 250, 250, 255, 261, 261, 261, 267, 268, 268, 268, 277, 277, 304, 304, 304, 306, 306, 306, 323, 323, 323, 332, 332, 332, 340, 388, 390, 390, 392, 392, 392, 404, 404, 404, 408, 408, 409, 409, 409, 413, 413, 413], "ζ = 1/4*": [-73, -73, 36, 36, 69, 72, 75, 75, 92, 92, 94, 98, 104, 104, 117, 117, 129, 132, 132, 143, 143, 143, 148, 148, 154, 158, 161, 163, 163, 166, 166, 168, 176, 213, 213, 217, 223, 223, 223, 223, 226, 231, 231, 232, 245, 245, 245, 255, 259, 259, 266, 267, 271, 271, 276, 281, 281, 298, 304, 304, 305, 309, 309, 311, 322, 322, 330, 330, 333, 351, 379, 387, 387, 393, 394, 394, 396, 396, 401, 408, 408, 412, 414, 414, 418, 419, 419], "ζ = 1/2": [-74, -74, 64, 64, 67, 67, 80, 89, 99, 100, 100, 105, 105, 109, 117, 121, 121, 133, 133, 135, 135, 137, 139, 139, 155, 155, 159, 159, 161, 162, 162, 163, 173, 216, 216, 218, 222, 222, 223, 223, 225, 229, 229, 232, 242, 242, 243, 254, 255, 255, 265, 273, 274, 274, 282, 285, 285, 295, 297, 304, 304, 307, 311, 311, 323, 323, 327, 327, 337, 360, 368, 386, 386, 386, 386, 396, 397, 400, 400, 405, 405, 412, 417, 417, 422, 422, 423]}}, "density_of_states": {"bin_width_cm-1": 25, "percent_of_modes": [0, 0, 2, 7, 7, 8, 10, 0, 7, 9, 8, 6, 8, 3, 2, 8, 10, 1], "percent_imaginary": 2.3}, "mean_frequency_cm-1": null, "zero_point_energy_meV_per_atom": null, "vibrational_entropy_J_per_K_mol_atoms": null, "isochoric_heat_capacity_J_per_K_mol_atoms": null}, "ground_state": {"method": "r²SCAN", "program": "our DFT code", "energy_above_hull_meV_per_atom": 33, "magnetic_order": "none"}, "notes_on_the_results": {"notes": ["The imaginary modes weren't calculated again with more k-points, although too few can make one where the bands are steep.", "There are imaginary modes at 3 of the 3 wavevectors that were calculated. The lowest calculated mode is 90i cm⁻¹ at X. It has 85% of its kinetic energy on Ti and 12% on Ir, and moves the atoms mostly across the wavevector. Ti moves furthest. So the crystal, as calculated, would distort at 0 K, unless zero-point motion prevents it. Heat can make such a structure stable, which harmonic phonons can't show.", "The sums over the modes don't count as values, since they need every mode to be real. With every imaginary mode, which is 2.3% of all, taken as a real one of the same size, the sums over the zone give a mean frequency of 239 cm⁻¹, a zero-point energy of 44.4 meV per atom, and at 298 K an entropy of 26.2 and a heat capacity of 22.0 J/(K·mol of atoms). The lowest gap in the spectrum runs from 177 to 204 cm⁻¹."]}, "run_times": {"this_property": ["Our DFT code, r²SCAN single point, 28 runs: from 13 s (29 atoms, 6×6×6 k-mesh) to 3.5 min (58 atoms, 108 k-points) on 16 vCPUs, summing to 62 min.", "phonopy, phonon spectrum and thermal properties from given force constants (29 atoms): 2 s on 4 vCPUs (AMD EPYC).", "phonopy, phonon density of states from given force constants (29 atoms): 2 s on 4 vCPUs (AMD EPYC).", "phonopy, phonon dispersion from given force constants (29 atoms): 2 s on 4 vCPUs (AMD EPYC).", "Together these used 16 vCPU-hours."]}}